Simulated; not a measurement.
{"formula": "Pr4Bi3", "space_group": "I-43d", "property": "surface energy and work function", "of": {"face": "(1 0 0)", "terminations": ["Bi, with 2 Pr at 0.53 Å beneath it as cut", "2 Pr, with 2 Bi at 0.69 Å beneath it as cut"]}, "method": {"name": "r²SCAN+rVV10 on a slab", "program": "our DFT code", "known_error": "In our r²SCAN tests on four faces of Fe and Ni, work functions were 0.25 to 1.0 eV too low, and Fe's mean surface energy matched measurement; other magnets' are untested."}, "notes": ["The slab was started in the crystal's magnetic order, and no other was tried at the face.", "The surface stress is rough: in our test on one face of a metal, it went from 0.8 to 1.9 N/m with the mesh and the thickness.", "The cut breaks 16.9 Pr–Bi (3.24 to 3.50 Å) and 4.2 Pr–Pr (3.75 Å) bonds per nm², for the two new faces together.", "The slab's two sides differ, so its energy and stress are their means, and any pair of numbers is in the order of the terminations.", "The slab is bare and stoichiometric. A learned potential (PET-OMat) chose its cut and starting positions, from which r²SCAN+rVV10 relaxed it, with its middle held. A reconstruction may have been missed, and no other thickness was tried.", "The values leave out spin–orbit coupling.", "The remaining notes are on the crystal's structure and ground state.", "Pr is calculated as trivalent, with its 4f electrons held in the core, so their moment and levels are left out. Its PAW file is pslibrary's, regenerated with an added f projector that was set by agreement with VASP.", "The ground state's values with spin–orbit coupling are our DFT code's without it, plus the changes that VASP finds in r²SCAN, since our DFT code can't add it with our PAW files that hold 4f electrons in the core."], "caution": "The crystal's structure or ground state is in some doubt; see the notes after the results.", "values": {"mean_surface_energy_J_per_m2": 0.97, "work_function_eV": [3.54, 2.91], "mean_tensile_surface_stress_averaged_over_directions_N_per_m": 0.3, "outer_atoms_move_out_from_slab_middle_A": [{"Bi": -0.13}, {"Pr": -0.21}]}, "structure": {"cell": {"a": 9.72}, "sites": [["Pr", "16c", 0.0708, 0.0708, 0.0708], ["Bi", "12a", 0.375, 0, 0.25]], "relaxed_in": "r²SCAN+rVV10", "starting_structure": "a calculated one from the Materials Project", "slab": {"atoms": 42, "thickness_A": 14.6, "surface_cell": {"a": 9.72, "b": 9.72, "gamma": 90.0}}}, "ground_state": {"method": "r²SCAN+rVV10", "program": "our DFT code", "energy_above_hull_meV_per_atom": 23, "magnetic_order_without_4f_moments": "ferromagnetic"}, "notes_on_the_results": {"notes": ["Another cut of this face gives 0.93 J/m², as the mean of its two sides.", "Another cut of this face gives 1.0 J/m².", "The remaining notes are on the crystal's structure and ground state.", "DFT often gives a metal weak moments, outside its 4f shells, that the real one lacks, so this one's may not be real. In the real crystal, ordered 4f spins can induce such weak moments, and set their order."]}, "run_times": {"this_property": ["The learned potential PET-OMat, first guess at the structure, which DFT may not use (14 atoms): 11 s on 4 vCPUs (Intel Xeon).", "The learned potential PET-OMat, screening and relaxations of candidate slabs, 3 runs (at most 96 atoms): from 50 s (1 face) to 1.9 min (8 faces) on 16 vCPUs (AMD EPYC), summing to 3.9 min.", "Our DFT code, r²SCAN+rVV10 relaxation in a fixed cell, 5 runs (spin-polarised, cell with vacuum): from 3.3 min (28 atoms, 25 k-points, 6 steps) to 19 min (42 atoms, 16 k-points, 5 steps) on 16 vCPUs, summing to 41 min.", "Our DFT code, r²SCAN+rVV10 relaxation in a fixed cell, 3 runs (spin-polarised, cell with vacuum): from 7.1 min (84 atoms, 8 k-points, 6 steps) to 22 min (84 atoms, 9 k-points, 6 steps) on 32 vCPUs, summing to 38 min.", "Our DFT code, r²SCAN+rVV10 single point, 13 runs (spin-polarised): from 2.7 min (14 atoms, 504 k-points) to 17 min (42 atoms, 36 k-points, cell with vacuum) on 16 vCPUs, summing to 1.8 h.", "Our DFT code, r²SCAN+rVV10 single point, 3 runs (84 atoms, spin-polarised, cell with vacuum): from 6.3 min (18 k-points) to 11 min (16 k-points) on 32 vCPUs, summing to 23 min.", "Together these used 74 vCPU-hours.", "These runs were for 8 cuts of its faces together."]}}